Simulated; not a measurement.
{"formula": "Nb2MoO8", "space_group": "P1", "property": "point defect", "of": {"defect": "Ti on Nb's site", "site": ["Nb", "1a", 0, 0, 0]}, "method": {"name": "HSE06 supercell at one k-point, with the atoms held where r²SCAN left them after a search in PBEsol, and corrected for its size", "program": "VASP 6.6.1, with our DFT code for the band gap and the permittivities, and pydefect 0.10.1 for the correction"}, "notes": ["Where Ti has a partly filled d or f shell, its levels are less sure, since its structures and spins come from semilocal functionals, and a hybrid too can misplace such a shell.", "Only the nearest neighbours are listed, so longer bonds may be left out.", "In such a compound of Mo and Nb, HSE06's gap may be too wide as well as too narrow, and the levels' depths err with it.", "The remaining notes are on the crystal's structure and ground state.", "The gap in r²SCAN is typically 20 to 30% too narrow, by our tests."], "caution": "Some of these results are doubtful; see the notes after them.", "values": {"host_band_gap_eV": 3.29, "stable_charges": null, "transition_levels": [{"charges": "+2/-1", "above_valence_band_eV": null, "below_conduction_band_eV": null}]}, "structure": {"cell": {"a": 3.855, "b": 3.982, "c": 10.274, "alpha": 89.59, "beta": 79.19, "gamma": 89.85}, "sites": [["Nb", "1a", 0, 0, 0], ["Nb", "1a", 0.3686, 0.1323, 0.2625], ["Mo", "1a", 0.2764, 0.1532, 0.6317], ["O", "1a", 0.1059, 0.0658, 0.8135], ["O", "1a", 0.238, 0.5828, 0.6315], ["O", "1a", 0.2877, 0.0742, 0.4492], ["O", "1a", 0.3681, 0.5784, 0.2603], ["O", "1a", 0.4761, 0.0607, 0.0486], ["O", "1a", 0.7226, 0.0939, 0.6315], ["O", "1a", 0.8936, 0.072, 0.2135], ["O", "1a", 0.9983, 0.5542, 0.0014]], "relaxed_in": "r²SCAN", "starting_structure": "a calculated one from the Alexandria database"}, "ground_state": {"method": "r²SCAN", "program": "our DFT code", "energy_above_hull_meV_per_atom": 14, "magnetic_order": "none"}, "notes_on_the_results": {"notes": ["Charges from +3 to −1 were calculated, in a supercell of 88 atoms whose images lie 11.1 Å apart. There, at one mean-value k-point, away from Γ, VASP relaxed 20 defect structures with PBEsol, and then, with r²SCAN, the best at each charge that the defect held. A relaxation stops, often at its first step in the second functional, once it is predicted to gain under 4 meV more in the first or 8 meV in the second, and that gain is counted. One that runs out of steps may have up to 50 meV left. The size correction (after Kumagai and Oba) uses a static permittivity of 11 to 36 by axis. Of two sites it is on the one that is lowest at a charge of −1, by 0.00 eV in PBEsol. Its other charges were started only there, and on another site its levels may differ.", "VASP then ran HSE06 on six of the defect's structures and on the perfect cell, with the atoms held. Those are the states that were stable in r²SCAN or might become so, with any other spin that lay lowest in PBEsol but that neither of the two could hold, and the hybrid hasn't tested any other charge. The valence-band top is the perfect cell's highest level, moved by r²SCAN's step from its k-point to the true top, and the gap of 3.3 eV is HSE06's by our DFT code.", "The study in r²SCAN has these doubts. The closed shell at a charge of +1 came out unstable beside a stable open one, from whose structure it wasn't started. So a lower form or spin of it may have been missed, and its energy and levels aren't settled. The hybrid ran only on its structures, so a level beside a charge of +1 isn't settled here either.", "As the Fermi level rises through the gap, the defect's charge seems to go from +2 to −1. (+2/−1) isn't settled, and came out 1.36 eV above the valence-band top and 1.94 eV below the conduction-band bottom. It takes more than one electron at once (negative U), and there the charge +1 lies 0.17 eV higher and 0 lies 0.40 eV higher.", "Counting from the valence-band top, the study from r²SCAN's energies, in the same gap, has (+2/−1) at 1.24 eV. Not all of that study's levels are settled.", "At a charge of −1, it has 4 O at 1.72 to 2.00 Å, where Nb had 4 O at 1.78 to 2.01 Å. At a charge of +2, with one unpaired electron and 91% of the atoms' spin on two O, it has 6 O at 1.76 to 2.10 Å, where Nb had 4 O at 1.78 to 2.01 Å, and lies 0.6 Å off the site, and one O atom has moved 1.4 Å off its site, and two O have formed a bond of 1.34 Å.", "In HSE06 some of the charge is in a band at a charge of +3, so that state is left out.", "At a charge of 0, HSE06 leaves a force of 1.5 eV/Å, net of any in the perfect cell, on an atom of a localised state that misses being stable by 0.40 eV, so that state might gain up to some tenths of an eV by relaxing."], "on_the_method": {"known_error": "Only two deep acceptors' levels were checked, which were 0.06 and 0.13 eV deeper than measured."}}, "run_times": {"this_property": ["Our DFT code, r²SCAN single point (11 atoms, 60 k-points): 9 s on 4 vCPUs (AMD EPYC).", "Our DFT code, HSE06 single point with band energies (11 atoms, 60 k-points, bands at 4 k-points): 82 s on 16 vCPUs (AMD EPYC).", "Our DFT code, r²SCAN single point with band energies (11 atoms, 128 k-points, bands at 4 k-points): 18 s on 4 vCPUs (AMD EPYC).", "Our DFT code, r²SCAN DFPT Γ-point phonons, permittivity and Born charges with their ground state (11 atoms, 112 k-points, further k-points of its own for the field's response): 43 s on 16 vCPUs (AMD EPYC).", "pydefect, finite-size charge corrections, 35 runs: 2 to 5 s each on 4 vCPUs (AMD EPYC), summing to 1.8 min.", "Its runs, timed or not, include those on the perfect crystal, and the semilocal search for the defect's structures."]}}